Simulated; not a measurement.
{"property": "capture of carriers at a defect's level", "host": "Hf₀.₅Zr₀.₅O₂ in hafnia's polar orthorhombic form, with Hf and Zr in alternate (001) planes", "formula": "HfZrO4", "space_group": "Pc", "defect": "La on a site of Hf next to Y on a site of Zr", "symbol": "La_Hf–Y_Zr", "level": "(+2/+1)", "series": ["Capture at the levels of La_Hf–Y_Zr in Hf₀.₅Zr₀.₅O₂ in hafnia's polar orthorhombic form, with Hf and Zr in alternate (001) planes", "Capture at the (+2/+1) level of La_Hf in Hf₀.₅Zr₀.₅O₂ in hafnia's polar orthorhombic form, with Hf and Zr in alternate (001) planes, alone and with a neighbouring defect", "Capture at the (+2/+1) level of Y_Zr in Hf₀.₅Zr₀.₅O₂ in hafnia's polar orthorhombic form, with Hf and Zr in alternate (001) planes, alone and with a neighbouring defect"], "method": "Every value is calculated by DFT, and not measured, in our plane-wave PAW DFT code. Each is under its method's name: the screened hybrid HSE06; DD-r²SCAN, which is r²SCAN with a share of 1/ε∞ = 0.205 of unscreened exact exchange; the middle-range hybrid HISS; or plain r²SCAN, whose gap is too narrow. The cell has 144 sites, on r²SCAN's lattice, with one mean-value k-point and smooth cutoffs centred on 510 eV (HSE06 and HISS) and 540 eV (DD-r²SCAN and r²SCAN). Each charge's start came from a search of many sites, shapes and spins in r²SCAN and HSE06, on an earlier build. HSE06 relaxed those starts. To find two states that a downhill path joins, one charge's structure is then given the other charge and relaxed. Each method relaxed both states at those spins, and followed each along the line through the minima, with closed shells kept unpolarised. Lower electronic states were searched for at both minima's structures, and not at the other points. The points take a looser SCF tolerance than the default, which moved a test's energy by under 0.2 meV. Where the carrier leaves its orbital on the defect, the difference of the two curves is extended as a straight line. Levels have Kumagai and Oba's correction (Phys. Rev. B 89, 195205), and count from that method's own band edges. The ions beyond the cell are added, as a second vibration that a point charge displaces, to the relaxation energies, Huang–Rhys factors, light, barriers and cross-sections. Cross-sections follow Alkauskas, Yan and Van de Walle (Phys. Rev. B 90, 075202), on each method's anharmonic curves. All take HSE06's electron–phonon coupling with the bands within 26 meV of the edge, uncorrected for the cell's charge, and a point charge's Sommerfeld factor at HSE06's harmonic mean mass. That analysis is by our own code. There is no spin–orbit coupling, dispersion term, vibrational entropy or narrowing of the gap by vibrations.", "lab_check": {"result": "This kind missed most of the marks that were set before it was compared with measurements. Only its levels passed. The figures are HSE06's, mostly for Si, Ge and GaN, and no gate oxide or silicon nitride was checked.", "levels": "Passed in HSE06 and DD-r²SCAN, and missed in the other two. 55 of 57 were found, and missed by 0.13 eV on average (10% of the gap), and by up to 0.67. DD-r²SCAN's missed by 0.13, HISS's by 0.18 and r²SCAN's by 0.28. Differences within a host missed by 0.14 eV, which is 90% of their mean size, though those over 0.2 eV had the right sign in 93% of pairs. The only three in oxides (Ga₂O₃ and ZnO) were all about 0.4 eV too shallow (34 to 71% of their depth). HSE06's gaps of GaN and AlN are 8% too narrow, and the other hybrids' 5 to 16% too wide. Oxides' gaps may be further off.", "relaxation_energies": "Missed. 20 were too large by 0.17 eV on average (53% of the measured mean), as an offset and not a factor, and the other hybrids' were larger still. In GaN about 0.07 eV of that comes from how the measured ones are defined. Changes within a host were good to 28%, and those over 0.1 eV had the right sign in 96% of pairs. Ten phonon energies were 37% too low, largely as they leave out the ions beyond the cell.", "light": "Missed. All 16 energies were too low, by 0.45 eV on average (17%; DD-r²SCAN's missed by 12% and HISS's by 11%) and by up to 1.3 in ZnO, though changes over 0.2 eV within a host all had the right sign. Ten widths in GaN were within 11% on average, but their order was unreliable.", "cross_sections": "Missed badly. 30 of 44 got a value. The 16 that release under three times their relaxation energy were off by a median factor of 10, and by up to 10⁵. The other 14 were off by a median factor of about 6,000, and by up to 10¹⁰ or more, nearly all too low, as were all 7 at attractive centres.", "barriers": "Missed. The cross-sections' own had a value for only 11, which missed by 0.02 eV on average, or as much as their size. Of the 16 classical barriers on the curves, 8 were under 0.1 eV, and the rest were 0.12 to 2.3 eV. So a high barrier or a small cross-section here doesn't show that the real capture is slow."}, "known_error": "A random sample, of 69 levels of 25 defects, was repeated in HSE06 in a cell about twice as large, at one k-point. In gaps over 2 eV the levels moved by 0.3% of the gap on average, the relaxation energies by 1.5% of their mean and the barriers by 5% of theirs. In narrower gaps those were 1.3%, 7% and 27%, the last mostly in a few cases. Cross-sections typically moved under twofold, but at worst by over 10⁵ (in Ge). By the later, fuller set of those repeats, about one in nine distances between the minima, and one in seven Huang–Rhys factors, moved by 10% or more. Searching 26 crossings in all coordinates changed their barriers by about 20% of their mean, and lowered 5 by over 0.1 eV. In a small cell, VASP's HSE06 repeated 172 sums of the two relaxation energies to 0.3% of their mean in the wider gaps, and to 0.5% in the narrower. In one more it ended in another electronic state, and was 55% higher. A barrier that rests on an extended curve is rough. Searching 61 defects again, with three times the random moves, found a lower state at 7 of their 183 stable charges (4%).", "definitions": "Q is the mass-weighted distance along the straight line from the higher charge's minimum (x = 0) to the lower's (x = 1). A charge's relaxation energy is its energy at the other's structure above its own minimum. Its phonon energy is from the cell's curvature along Q about that minimum, and its Huang–Rhys factor counts the phonons in its relaxation. A barrier on the curves is the least classical energy at which the two states meet, with the carrier at its band's edge. Tunnelling or a crossing off the line can make a real activation energy far lower, and a repulsive centre's field adds to it. Marcus's is (released − λ)²/4λ, for the mean relaxation energy λ, where the two are within twofold. A capture is inverted if it releases more than the final charge's relaxation energy. Light's energies are vertical ones, between the level and that band's edge. They're given where they lie in the gap and both charges keep the carrier on the defect, and don't show that it glows. A width is at half height, for a Gaussian. It takes one vibration along the line for all those in the cell, and so is narrower than they would give wherever soft and stiff ones both take part. A cross-section is for direct capture by many phonons alone, into one final structure, and is the coefficient over √(3kT/m), with the density-of-states mass. It leaves out capture through excited or hydrogen-like states, other vibrations, Auger capture and light, so a real one can be far larger. The carrier is taken to be in its band, though many oxides trap holes by themselves. A host's atom between the sites, with an empty site beside it, has sometimes just swung aside by about 1 Å, with its bonds whole. A small v is a vacancy.", "notes_with_values_in_HSE06_unless_they_name_another_method": ["In this host HSE06 traps a hole with no defect, about 0.35 eV from its band's edge. So a defect binds one only by as much as its level is deeper than that.", "Some of these results are doubtful; see the notes after them."], "band_gap_eV": {"HSE06": 5.62, "DD-r²SCAN": 6.33, "HISS": 6.49, "r²SCAN": 4.47}, "level_above_valence_band_eV": {"HSE06": 0.5, "DD-r²SCAN": 0.88, "HISS": 0.96, "r²SCAN": -0.07}, "distance_between_the_minima_u½Å": {"HSE06": 3.26, "DD-r²SCAN": 3.37, "HISS": 3.48, "r²SCAN": 2.72}, "longest_move_of_an_atom_Å": {"HSE06": 0.22, "DD-r²SCAN": 0.2, "HISS": 0.17, "r²SCAN": 0.19}, "part_of_each_relaxation_energy_from_ions_beyond_the_cell_eV": 0.29, "states": [{"charge": 2, "net_spin_μB": 2, "structure_in_HSE06": "One La lies on a 7-fold site of Hf, with 8 O at 2.25 to 2.78 Å. One Y lies on a 7-fold site of Zr, with 7 O at 2.19 to 2.34 Å. Those two atoms are 3.81 Å apart. Of the host's other atoms, these have drawn together: O–O from 2.54 to 1.45 Å and Hf–O from 3.28 to 2.24 Å.", "relaxation_is_a_rough_one_from_an_extended_curve_in": "HSE06, DD-r²SCAN and r²SCAN", "relaxation_energy_eV": {"HSE06": 1.01, "DD-r²SCAN": 1.15, "HISS": 1.29, "r²SCAN": 0.63}, "phonon_energy_meV": {"HSE06": 26, "DD-r²SCAN": 26, "HISS": 27, "r²SCAN": 21}, "Huang_Rhys_factor": {"HSE06": 31.0, "DD-r²SCAN": 36.0, "HISS": 40.0, "r²SCAN": 19.0}}, {"charge": 1, "net_spin_μB": 1, "structure_in_HSE06": "One La lies on a 7-fold site of Hf, with 8 O at 2.26 to 2.77 Å. One Y lies on a 7-fold site of Zr, with 7 O at 2.19 to 2.33 Å. Those two atoms are 3.78 Å apart. Of the host's other atoms, these have drawn together: O–O from 2.54 to 1.45 Å and Hf–O from 3.28 to 2.24 Å.", "relaxation_energy_eV": {"HSE06": 1.32, "DD-r²SCAN": 1.38, "HISS": 1.45, "r²SCAN": 0.85}, "phonon_energy_meV": {"HSE06": 29, "DD-r²SCAN": 29, "HISS": 29, "r²SCAN": 28}, "Huang_Rhys_factor": {"HSE06": 39.0, "DD-r²SCAN": 41.0, "HISS": 43.0, "r²SCAN": 23.0}}], "electron_capture": {"reaction": "La_Hf–Y_Zr(+2) + e⁻ → La_Hf–Y_Zr(+1)", "centre": "attractive", "energy_released_eV": {"HSE06": 5.12, "DD-r²SCAN": 5.45, "HISS": 5.53, "r²SCAN": 4.53}, "barrier_rests_on_an_extended_curve_in": "HSE06, DD-r²SCAN, HISS and r²SCAN", "barrier_on_the_curves_eV": {"HSE06": "over 2.5", "DD-r²SCAN": "over 2.5", "HISS": "over 2.5", "r²SCAN": "over 2.5"}, "Marcus's_barrier_eV": {"HSE06": "over 2.5", "DD-r²SCAN": "over 2.5", "HISS": "over 2.5", "r²SCAN": "over 2.5"}, "emitted_light_eV": {"HSE06": 3.8, "DD-r²SCAN": 4.08, "HISS": 4.08, "r²SCAN": 3.68}, "its_width_at_0_K_eV": {"HSE06": 0.56, "DD-r²SCAN": 0.56, "HISS": 0.56, "r²SCAN": 0.42}, "doubts_on_the_cross_section": "In HSE06 the capture releases over three times its relaxation energy, where one vibration gives far too little, and other routes usually take over. An attractive centre often captures much faster through its hydrogen-like states.", "direct_multiphonon_cross_section_at_300_K_cm²": {"HSE06": "under 1e-24", "DD-r²SCAN": "under 1e-24", "HISS": "under 1e-24", "r²SCAN": "under 1e-24"}, "in_HSE06": {"coupling_eV_per_u½Å": 0.0062, "coupling_taken_at": "La_Hf–Y_Zr(+2)", "Sommerfeld_factor_at_300_K": 18.0}}, "hole_capture": {"reaction": "La_Hf–Y_Zr(+1) + h⁺ → La_Hf–Y_Zr(+2)", "centre": "repulsive", "energy_released_eV": {"HSE06": 0.5, "DD-r²SCAN": 0.88, "HISS": 0.96, "r²SCAN": -0.07}, "barrier_rests_on_an_extended_curve_in": "HSE06, DD-r²SCAN and r²SCAN", "barrier_on_the_curves_eV": {"HSE06": 0.08, "DD-r²SCAN": 0.02, "HISS": 0.03}, "Marcus's_barrier_eV": {"HSE06": 0.1, "DD-r²SCAN": 0.03, "HISS": 0.03, "r²SCAN": 0.22}, "absorbed_light_that_frees_the_carrier_eV": {"HSE06": 1.82, "DD-r²SCAN": 2.25, "HISS": 2.41, "r²SCAN": 0.78}, "direct_multiphonon_cross_section_at_300_K_cm²": {"HSE06": 4.8e-17, "DD-r²SCAN": 4.6e-16, "HISS": 3.3e-16, "r²SCAN": 1.6e-19}, "its_range_among_the_hybrids_in_decades": 1.0, "in_HSE06": {"coupling_eV_per_u½Å": 0.039, "coupling_taken_at": "La_Hf–Y_Zr(+2)", "Sommerfeld_factor_at_300_K": 0.016, "coefficient_at_300_K_cm³_per_s": 3.5e-10, "cross_section_cm²": {"150 K": 5.8e-18, "450 K": 1.3e-16}, "its_activation_energy_near_300_K_eV": 0.07}}, "agreement_between_methods": {"the_level_lies": {"in the gap's lower half": "HSE06, DD-r²SCAN and HISS", "outside the gap": "r²SCAN"}, "the_lower_barrier_on_the_curves_is": {"the hole's": "HSE06, DD-r²SCAN, HISS and r²SCAN"}, "the_electron's_capture_is": {"inverted": "HSE06, DD-r²SCAN, HISS and r²SCAN"}, "the_hole's_capture_is": {"not inverted": "HSE06, DD-r²SCAN, HISS and r²SCAN"}, "range_of_λ_among_the_hybrids_as_percent_of_its_mean": 16}, "atoms_in_HSE06": {"orbital_that_takes_the_carrier": "By Löwdin's projections at x = 0.5 and one k-point, which can make like atoms differ, it has 54% on O14 (mostly p), 18% on O9 (mostly p) and 6% on O15 (mostly p), and 15% on the half of the atoms that is furthest from the defect.", "bonds_and_near_distances_that_change_most_Å_from_+2_to_+1": ["O9–O14 2.41 → 2.69", "Zr1–O14 2.286 → 2.142", "O9–La1 2.423 → 2.310", "Hf2–O14 2.149 → 2.043", "Hf2–O16 2.130 → 2.229", "Hf1–O14 2.224 → 2.132", "O13–La1 3.355 → 3.435"], "columns": "atom | place at x = 0, in Å from the defect's middle | move to x = 1, in Å | moments at x = 0 and 1, in μB | Bader charges likewise", "nearest_atoms": ["La1 | 1.41 0.11 -1.27 | -0.05 0.00 0.01 | 0.04 0.02 | 2.21 2.21", "Y1 | -1.41 -0.11 1.27 | 0.00 0.00 0.01 | 0.00 0.00 | 2.27 2.27", "O1 | 0.00 -1.15 2.58 | 0.00 0.01 0.01 | 0.00 0.00 | -1.39 -1.39", "O2 | -0.25 1.49 0.25 | 0.00 0.00 0.01 | 0.01 0.01 | -1.39 -1.40", "O3 | -2.09 0.97 3.12 | 0.02 -0.01 0.02 | 0.00 0.00 | -1.39 -1.39", "O4 | 0.13 -1.25 -0.02 | -0.02 -0.02 0.02 | 0.01 0.00 | -1.36 -1.36", "O5 | -2.60 -1.48 -0.09 | 0.00 0.00 0.00 | 0.00 0.00 | -1.41 -1.41", "O6 | -2.74 -1.51 2.55 | 0.00 0.01 0.00 | 0.00 0.00 | -1.39 -1.40", "O7 | -2.99 1.23 0.19 | 0.01 0.00 0.00 | 0.00 0.00 | -1.41 -1.41", "O8 | -0.14 -1.12 -2.64 | -0.02 -0.02 0.00 | 0.00 0.00 | -1.37 -1.38", "O9 | 3.52 1.01 -2.07 | -0.21 0.02 -0.04 | 0.21 0.00 | -1.25 -1.37", "O10 | 2.83 -1.40 -0.01 | -0.01 0.00 0.01 | 0.00 0.00 | -1.36 -1.36", "O11 | 2.67 -1.49 -2.62 | -0.03 -0.02 0.01 | 0.00 0.00 | -1.38 -1.38", "O12 | 2.14 0.93 1.05 | -0.01 -0.01 0.03 | 0.38 0.40 | -1.12 -1.10", "O13 | 2.04 0.90 -4.47 | -0.01 0.01 -0.07 | 0.00 0.00 | -1.36 -1.36", "Hf1 | 4.15 2.75 -1.28 | 0.05 -0.10 -0.06 | 0.00 0.00 | 2.76 2.76", "O14 | 5.87 1.56 -2.05 | 0.07 0.07 0.00 | 0.66 0.00 | -0.94 -1.38", "Hf2 | 6.84 -0.20 -1.30 | -0.05 0.12 -0.03 | 0.00 0.00 | 2.78 2.79", "Zr1 | 6.48 2.66 -3.96 | -0.01 -0.04 0.09 | 0.00 0.00 | 2.74 2.74", "O15 | 8.46 0.94 -2.06 | 0.08 -0.01 0.00 | 0.04 0.00 | -1.36 -1.37", "O16 | 8.07 -1.44 -0.07 | -0.01 0.02 -0.01 | 0.00 0.00 | -1.38 -1.38"]}, "curves_in_HSE06": {"columns": "x | Q in u½Å | the cell's energy in eV above its own minimum, of La_Hf–Y_Zr(+2) | of La_Hf–Y_Zr(+1). Brackets mark a point that the curve leaves out, as one charge's electrons are changing their state there or before it, and a dash one that wasn't obtained.", "points": ["-1.66 | -5.40 | 2.613 | –", "-1.23 | -4.02 | 1.410 | –", "-0.82 | -2.67 | 0.610 | –", "-0.41 | -1.35 | 0.151 | (1.390)", "0.00 | 0.00 | 0.000 | 1.036", "0.25 | 0.82 | 0.052 | 0.584", "0.50 | 1.63 | 0.199 | 0.261", "0.75 | 2.45 | 0.418 | 0.065", "1.00 | 3.26 | (0.616) | 0.000", "1.37 | 4.45 | (0.755) | 0.143", "1.75 | 5.70 | – | 0.605", "2.13 | 6.96 | – | 1.407", "2.53 | 8.26 | – | 2.609"]}, "host_crystal": {"primitive_cell_Å": ["0.0000 5.0511 0.0000", "-0.0077 0.0000 5.0781", "5.2654 0.0000 -0.0080"], "supercell_matrix": [[-2, 1, -1], [1, -2, -1], [-1, -2, 1]], "nearest_image_Å": 12.5, "means_over_directions_in_r²SCAN": {"optical_permittivity": 4.88, "static_permittivity": 23.6, "mean_longitudinal_optical_phonon_meV": 83}, "masses_of_one_band_and_valley_in_HSE06": {"electron": {"density_of_states": 1.8, "harmonic_mean": 1.8}, "hole": {"density_of_states": 2.5, "harmonic_mean": 1.7}}}, "notes_on_the_results": {"notes_with_values_in_HSE06_unless_they_name_another_method": ["The search for starts, in HSE06 or r²SCAN, met a state well under its own lowest La_Hf–Y_Zr(+2), at this charge or another, in which the host had rearranged further or another defect had formed. That state wasn't taken as a start.", "This La_Hf–Y_Zr(+1) lies 0.06 eV above the lowest that was found at that charge. The level between the two charges' lowest states is at 0.44 eV from the valence band's edge.", "The search for starts, in HSE06 or r²SCAN, met a state well under its own lowest La_Hf–Y_Zr(+1), at this charge or another, in which the host had rearranged further or another defect had formed. That state wasn't taken as a start.", "In r²SCAN the level lies outside the gap, so one of the two charges would give up its carrier to a band.", "With no defect, this host traps two holes in HSE06 as an O–O bond, and this level is little deeper than that, if at all. "]}, "run_times": ["HSE06 relaxation and search for lower electronic states in our DFT code, 3 runs (144 atoms): 37 to 43 s each on one H100.", "HSE06 in our DFT code: both charges' relaxations, the points of both curves, and the searches for lower electronic states (144 atoms): 261 s on one H100.", "HSE06 relaxation of the perfect supercell, and band edges in the primitive cell, in our DFT code (144 atoms): 24 s on one H200.", "HSE06 electron–phonon couplings with the band edges in our DFT code (144 atoms): 108 s on one H100.", "DD-r²SCAN in our DFT code: both charges' relaxations, the points of both curves, and the searches for lower electronic states (144 atoms): 361 s on one H100.", "DD-r²SCAN relaxation of the perfect supercell, and band edges in the primitive cell, in our DFT code (144 atoms): 24 s on one H200.", "HISS in our DFT code: both charges' relaxations, the points of both curves, and the searches for lower electronic states (144 atoms): 345 s on one H100.", "HISS relaxation of the perfect supercell, and band edges in the primitive cell, in our DFT code (144 atoms): 34 s on one H200.", "r²SCAN in our DFT code: both charges' relaxations, the points of both curves, and the searches for lower electronic states (144 atoms): 1,138 s on 32 vCPUs (Intel Xeon 6975P-C).", "r²SCAN relaxation of the perfect supercell, and band edges in the primitive cell, in our DFT code (144 atoms): 17 s on 32 vCPUs (AMD EPYC)."]}